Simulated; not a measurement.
{"formula": "CaAc2Si2", "space_group": "P4/mbm", "property": "plasma frequency and Fermi velocity", "method": {"name": "r²SCAN", "program": "The DFT code and BoltzTraP2 26.3.1", "known_error": "In our tests on 28 metals, its plasma frequencies missed the measured ones by 13% in the median and were mostly too high, most of all in the magnets Fe and FeSn, at 1.7 and 2.6 times the measured."}, "notes": ["BoltzTraP2 interpolated the bands from 80 irreducible k-points. The sums over the Fermi surface are at 300 K, without spin–orbit coupling. The plasma frequency is Drude's, unscreened. All electrons are taken to have one mean free path λ, which isn't calculated. Correlations that make electrons heavier are left out."], "values": {"plasma_frequency_eV": 2.1, "rms_fermi_velocity_1e5_m_per_s": 4.5, "resistivity_times_mean_free_path_1e-16_ohm_m2": 52.3, "lowest_plasma_frequency_eV": 2.0, "highest_plasma_frequency_eV": 2.15, "resistivity_times_mean_free_path_along_best_axis_1e-16_ohm_m2": 51.5, "resistivity_times_mean_free_path_along_worst_axis_1e-16_ohm_m2": 53.9}, "structure": {"cell": {"a": 7.993, "c": 4.737}, "sites": [["Ca", "2a", 0, 0, 0], ["Ac", "4h", 0.1791, 0.6791, 0.5], ["Si", "4g", 0.3918, 0.8918, 0]], "relaxed_in": "r²SCAN", "starting_structure": "a calculated one from the Alexandria database"}, "ground_state": {"method": "r²SCAN", "program": "dft", "energy_above_hull_meV_per_atom": 0, "magnetic_order": "none"}, "notes_on_the_results": {"notes": ["The plasma frequency is 2.15 eV in the ab plane and 2.00 along c, with a root mean square of 2.10. On their own k-mesh, these sums have 0.25 states per eV and atom at the Fermi level.", "The resistivity times λ is 51.5 × 10⁻¹⁶ Ω m² in the ab plane and 53.9 along c, with a harmonic mean of 52.3."]}, "run_times": {"this_property": ["r²SCAN single point with band energies (10 atoms, 160 k-points, bands at 36 k-points): 14 s on 4 vCPUs (AMD EPYC).", "r²SCAN single point with band energies, 2 runs (10 atoms, 160 k-points): 16 s (bands at 80 k-points) and 30 s (bands at 320 k-points) on 16 vCPUs (Intel Xeon).", "BoltzTraP2, band interpolation and Boltzmann transport, 2 runs (10 atoms): 2 s (4 bands, 36 irreducible k-points) and 2 s (5 bands, 80 irreducible k-points) on 4 vCPUs (Intel Xeon).", "Together these used 13 vCPU-minutes."]}}